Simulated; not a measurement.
{"formula": "BaYBSe4", "space_group": "P2_1/m", "property": "electronic permittivity and Born charges", "method": {"name": "HSE06 perturbation theory, with the ions held, on the structure from r²SCAN+rVV10", "program": "dft", "known_error": "In our tests of HSE06 on 19 crystals without moments, the electronic permittivity was typically 2% from the measured one, and at worst 35% too low."}, "notes": ["The indices and the reflectance, at normal incidence, hold well below the gap and above the vibrations, and the polarisability is by Clausius and Mossotti's relation. A single permittivity is a mean over directions, and the single index and the reflectance follow from the mean electronic permittivity. The principal indices are listed lowest first, and the birefringence is their spread.", "Tensors have x along a and y in the plane of a and b, and a Born tensor is that of the atom at its site's listed position, with a row for each direction of the field. An element's sites are numbered in the structure's order.", "The remaining notes are on the crystal's structure and ground state.", "The gap in r²SCAN+rVV10 is typically 20 to 30% too narrow, by our tests."], "caution": "Some of these results are doubtful; see the notes after them.", "structure": {"cell": {"a": 6.417, "b": 6.679, "c": 8.591, "beta": 108.42}, "sites": [["Ba", "2e", 0.2257, 0.25, 0.4299], ["Y", "2e", 0.2665, 0.25, 0.9454], ["B", "2e", 0.7088, 0.25, 0.8159], ["Se", "2e", 0.8938, 0.25, 0.6529], ["Se", "2e", 0.8988, 0.25, 0.061], ["Se", "4f", 0.4964, 0.5043, 0.2262]], "relaxed_in": "r²SCAN+rVV10", "starting_structure": "a calculated one from the Alexandria database"}, "values": {"electronic_permittivity": 6.03, "refractive_index": 2.46, "principal_refractive_indices": [2.386, 2.48, 2.501], "birefringence": 0.115, "reflectance_below_the_gap": 0.177, "electronic_polarisability_Å3_per_formula_unit": 26.1, "electronic_permittivity_tensor": [[6.19, 0, -0.18], [0, 6.15, 0], [-0.18, 0, 5.75]], "born_charges_e": [{"site": "Ba", "mean": 3.02, "tensor": [[2.55, 0, -0.08], [0, 2.67, 0], [-0.23, 0, 3.85]]}, {"site": "Y", "mean": 3.61, "tensor": [[4.33, 0, -0.26], [0, 3.71, 0], [-0.01, 0, 2.79]]}, {"site": "B", "mean": 1.47, "tensor": [[1.7, 0, -0.1], [0, 1.28, 0], [-0.3, 0, 1.45]]}, {"site": "Se1", "mean": -2.16, "tensor": [[-2.56, 0, 0.38], [0, -1.64, 0], [0.45, 0, -2.29]]}, {"site": "Se2", "mean": -2.16, "tensor": [[-2.26, 0, -0.23], [0, -1.98, 0], [-0.25, 0, -2.22]]}, {"site": "Se3", "mean": -1.89, "tensor": [[-1.87, -0.17, 0.15], [-0.23, -2.02, -0.14], [0.17, -0.11, -1.79]]}]}, "ground_state": {"method": "r²SCAN+rVV10", "program": "dft", "energy_above_hull_meV_per_atom": 39, "magnetic_order": "none"}, "notes_on_the_results": {"notes": ["Those differ slightly, which adds to the error of any difference between the runs, and can by itself fail a check.", "The field's k-mesh was a little too coarse. So HSE06's response is corrected by two thirds of the change that r²SCAN shows from that mesh to a converged one, since HSE06's electronic permittivity changed by about that share in our tests. Uncorrected, the mean electronic permittivity is 5.93.", "The structure's stability wasn't tested in HSE06. In r²SCAN+rVV10 a vibration at Γ is imaginary, at 60i cm⁻¹."]}, "run_times": {"this_property": ["HSE06 single point (14 atoms, 18 k-points): 28 s on 16 vCPUs (Intel Xeon).", "HSE06 DFPT permittivity and Born charges with their ground state (14 atoms, 18 k-points): 13 min on 32 vCPUs (Intel Xeon).", "r²SCAN DFPT permittivity and Born charges with their ground state (14 atoms, 18 k-points): 86 s on 16 vCPUs (Intel Xeon).", "r²SCAN DFPT permittivity and Born charges with their ground state (14 atoms, 48 k-points, further k-points of its own for the field's response): 2.0 min on 16 vCPUs (Intel Xeon).", "Together these used 7.9 vCPU-hours."]}}